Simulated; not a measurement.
{"formula": "ScCoAl", "space_group": "P-62m", "property": "relaxed structure and formation energy", "method": {"name": "r²SCAN", "program": "dft", "known_error": "On magnetic metals in our tests, it missed measured formation enthalpies by 0.08 eV per atom and volumes by 2% on average. Its competing phases and elements may have used any of our builds. Put on one zero, their energies agreed within 0.13 meV per atom in nine of ten, but about one magnetic run in fifty ended in another state."}, "notes": ["A learned potential took the relaxation's first steps, and DFT finished it. No distortion of lower symmetry was looked for, except any that an order of spins or orbitals brings, so the crystal may be unstable against one.", "The hull is built from a list of measured and predicted phases of these elements, in the same method. Most of those were relaxed by a learned potential and then loosely by DFT, which in a few left the potential's cell as it was.", "In our tests the cohesive energies of 22 transition metals missed by 0.4 eV per atom on average, and a compound carries its elements' errors in proportion.", "The states at the Fermi level are averaged over about 0.1 eV.", "A label such as Co1 counts that element's sites, in the structure's order.", "The formation energy is relative to hcp Sc (ferromagnetic in r²SCAN, unlike the real metal; the moments lower that metal by about 40 meV per Sc atom), ferromagnetic fcc Co (lower in r²SCAN than its usual form) and fcc Al.", "r²SCAN puts the magnetic metals Cr, Fe and Co too low in energy beside many of their compounds, so one that has been made can seem unstable, most of all where that element is among its competing phases. In our tests, the formation energies of CoSb, Co₂P, Zr₂Co, HfCo₂, FeGe, FeSi and Cr₃Si lay about 0.1 to 0.2 eV per atom above measured ones, but those of Pt's alloys with Cr or Fe (CrPt₃, FePt, FePt₃ and Fe₃Pt) lay about as far below.", "r²SCAN can give a metal moments that are too large, or that the real one lacks, and can choose the wrong order."], "structure": {"cell": {"a": 6.806, "c": 3.504}, "sites": [["Sc", "3f", 0.409, 0, 0], ["Co", "1a", 0, 0, 0], ["Co", "2d", "1/3", "2/3", 0.5], ["Al", "3g", 0.7526, 0, 0.5]], "relaxed_in": "r²SCAN", "before_relaxation": {"source": "a calculated one from the Open Quantum Materials Database", "space_group": "P-62m", "cell": {"a": 6.755, "c": 3.561}, "sites": [["Sc", "3f", 0.4101, 0, 0], ["Co", "1a", 0, 0, 0], ["Co", "2d", "1/3", "2/3", 0.5], ["Al", "3g", 0.7508, 0, 0.5]]}}, "values": {"formation_energy_eV_per_atom": -0.408, "energy_above_hull_meV_per_atom": 70, "cohesive_energy_eV_per_atom": 4.52, "band_gap_eV": 0.0, "states_at_fermi_level_per_eV_per_atom": 0.55, "unenhanced_sommerfeld_coefficient_mJ_per_K2_per_mol_of_atoms": 1.3, "density_g_per_cm3": 4.64, "volume_Å3_per_atom": 15.62, "magnetic_order": "antiferromagnetic", "kind_of_order_is_decided_in_this_method": true, "net_moment_μB_per_formula_unit": 0.0, "dimensions_of_bonding": 3, "is_polar": false, "nearest_neighbours_Å": {"Co–Al": 2.43, "Sc–Co": 2.7}, "neighbours": {"Sc": "5 Co (4 at 2.70 and 1 at 2.78 Å), 6 Al (2 at 2.92 and 4 at 2.99 Å) and 6 Sc (2 at 3.50 and 4 at 3.57 Å)", "Co1": "6 Al at 2.43 Å and 3 Sc at 2.78 Å", "Co2": "3 Al at 2.61 Å and 6 Sc at 2.70 Å", "Al": "4 Co (2 at 2.43 and 2 at 2.61 Å), 2 Al at 2.92 Å and 6 Sc (2 at 2.92 and 4 at 2.99 Å)"}, "shortest_distances_of_other_pairs_Å": {"Co–Co": 3.5}, "lowest_mixture_of_other_formulas": [{"formula": "Sc6Co5Al7", "space_group": "P6_3/mcm", "share_of_atoms": 0.75, "formation_energy_eV_per_atom": -0.509, "structure_is_by_analogy": true}, {"formula": "Sc2Co3Al", "space_group": "P6_3/mmc", "share_of_atoms": 0.25, "formation_energy_eV_per_atom": -0.382, "structure_is_from": "Alexandria"}], "energy_above_that_mixture_meV_per_atom": 70}, "notes_on_the_results": {"notes": ["Another structure of this formula, one from the Materials Project in space group Amm2, lies 32 meV per atom below the crystal. That structure has a formation energy of −0.440 eV per atom and 15.6 Å³ per atom, and is listed with 12 atoms in its primitive cell. On its own mesh of k-points, that structure's gap is zero in r²SCAN."]}, "run_times": {"relaxation_and_ground_state": ["The learned potential PET-OMat, first guess at the structure, which DFT may not use (9 atoms): 9 s on 4 vCPUs (AMD EPYC).", "r²SCAN single point, 3 runs (spin-polarised): from 32 s (9 atoms, 112 k-points) to 15 min (18 atoms, 135 k-points, light settings) on 4 vCPUs, summing to 17 min.", "r²SCAN single point, 2 runs (18 atoms, 180 k-points, spin-polarised, light settings): 47 to 49 s each on 16 vCPUs (AMD EPYC).", "r²SCAN relaxation, 4 runs (spin-polarised): from 11 s (9 atoms, 360 k-points, 6 steps) to 3.0 min (18 atoms, 448 k-points, 5 steps) on 16 vCPUs, summing to 4.1 min.", "r²SCAN single point, 5 runs (9 atoms): from 11 s (270 k-points, light settings) to 62 s (896 k-points, spin-polarised) on 4 vCPUs (Intel Xeon), summing to 2.9 min.", "r²SCAN single point, 4 runs (spin-polarised): from 14 s (18 atoms, 180 k-points, light settings) to 39 s (18 atoms, 448 k-points) on 16 vCPUs, summing to 89 s.", "r²SCAN single point with band energies (9 atoms, 896 k-points, bands at 204 k-points, spin-polarised): 20 s on 16 vCPUs (AMD EPYC).", "Together these used 3.3 vCPU-hours."]}}